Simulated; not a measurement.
{"series": "A molecule breaks one of a surface atom's bonds (the etchant: HX; the proton's relay: none; the surface: Si(100)-(2×1), with one X on each dimer atom; the site: 1; the bond: to *SiX (a dimer bond); the atom's end groups: X; the atom's bonds to the solid: 3)", "what_changes": "the halogen X", "about": "These values are gathered from the members' own records, and the series may have further members that aren't given here. A pair of members is compared in the methods that have both. The methods disagree on it if two put it in opposite orders, each by more than any stated margin, and it's otherwise too close to tell if one is within that margin. Signs are counted likewise. A percentage is null where the mean size is within the margin. Agreement between methods doesn't show that they're right.", "quantities": [{"quantity": "the barrier from the lowest earlier minimum on the surface to the saddle, in eV", "methods_and_checks": [{"for": ["F", "Cl", "I"], "about": "Plane-wave PAW DFT on slabs in the DFT code, with no zero-point terms. A learned potential proposed the structures, r²SCAN+rVV10 converged them, and any other method is a single point on those. Where 17 saddles from the same search were set against experiments, mostly for small molecules on silicon and metals, r²SCAN+rVV10's energy from the gas was off by 0.38 eV on average (70% of their mean size), and too low in 16. Against seven measured activation energies of eliminations from silanes, halodisilanes and germanes in the gas, r²SCAN+rVV10 with zero-point terms was off by 0.18 eV on average (8%), and missed our mark on the changes between like reactions (0.28 eV off, or about 100% of their mean size). On those molecules ωB97M-V (7%) and CCSD(T) (5%) met our marks. The highest step of one atom's removal didn't predict the measured activation energies of eight whole etches of Si and SiO₂, and missed our mark. Three of those, all by halogens or their atoms, had a stage for which no path to a stable product was found, and the other five were off by 0.8 eV on average (about 80%). RPBE has no dispersion term, so can put a state that dispersion binds, as it does a large adsorbed molecule, far too high. The methods' agreement is therefore also counted without it. A value “on a cluster” is a hybrid's on the slab, corrected to the named method on a cluster that is cut from it, and so isn't independent of that hybrid's."}, {"for": ["Br"], "about": "Plane-wave PAW DFT on slabs in the DFT code, with no zero-point terms. A learned potential proposed the structures, r²SCAN+rVV10 converged them, and any other method is a single point on those. Where 17 saddles from the same search were set against experiments, mostly for small molecules on silicon and metals, r²SCAN+rVV10's energy from the gas was off by 0.38 eV on average (70% of their mean size), and too low in 16. Against seven measured activation energies of eliminations from silanes, halodisilanes and germanes in the gas, r²SCAN+rVV10 with zero-point terms was off by 0.18 eV on average (8%), and missed our mark on the changes between like reactions (0.28 eV off, or about 100% of their mean size). On those molecules ωB97M-V (7%) and CCSD(T) (5%) met our marks. The highest step of one atom's removal didn't predict the measured activation energies of eight whole etches of Si and SiO₂, and missed our mark. Three of those, all by halogens or their atoms, had a stage for which no path to a stable product was found, and the other five were off by 0.8 eV on average (about 80%). RPBE has no dispersion term, so can put a state that dispersion binds, as it does a large adsorbed molecule, far too high. The methods' agreement is therefore also counted without it."}], "members": [{"member": "F", "r²SCAN+rVV10": 1.55, "CCSD(T) on a cluster": 1.82, "HSE06-D3(BJ)": 1.59, "rev-vdW-DF2": 1.45, "RPBE": 1.5, "ωB97M-V": 1.67}, {"member": "Cl", "note": "Its own record lists a doubt.", "r²SCAN+rVV10": 1.67, "CCSD(T) on a cluster": 1.94, "HSE06-D3(BJ)": 1.83, "rev-vdW-DF2": 1.58, "RPBE": 2.27, "ωB97M-V": 1.89}, {"member": "Br", "r²SCAN+rVV10": 1.98, "HSE06-D3(BJ)": 2.04, "rev-vdW-DF2": 1.88, "RPBE": 2.68, "ωB97M-V": 2.18}, {"member": "I", "note": "Its own record lists a doubt. Its layer is crowded, and the value includes that strain or its relief.", "r²SCAN+rVV10": 2.36, "HSE06-D3(BJ)": 2.31, "rev-vdW-DF2": 2.15, "RPBE": 2.79, "ωB97M-V on a cluster": 2.64}], "agreement": {"margin": 0.03, "all methods but CCSD(T) on a cluster and RPBE and ωB97M-V on a cluster": {"on_each_member's_sign": {"agree": 4, "disagree": 0}, "on_each_pair's_order": {"agree": 6, "disagree": 0}}, "all methods": {"on_each_member's_sign": {"agree": 4, "disagree": 0}, "on_each_pair's_order": {"agree": 6, "disagree": 0}}, "HSE06-D3(BJ) against r²SCAN+rVV10": {"on_each_member's_sign": {"agree": 4, "disagree": 0}, "on_each_pair's_order": {"agree": 6, "disagree": 0}, "mean_difference": 0.0525, "mean_absolute_difference_as_percent_of_the_mean_size": 4.1, "mean_absolute_difference_in_changes_between_members_as_percent_of_their_mean_size": 23.7}, "rev-vdW-DF2 against r²SCAN+rVV10": {"on_each_member's_sign": {"agree": 4, "disagree": 0}, "on_each_pair's_order": {"agree": 6, "disagree": 0}, "mean_difference": -0.125, "mean_absolute_difference_as_percent_of_the_mean_size": 6.6, "mean_absolute_difference_in_changes_between_members_as_percent_of_their_mean_size": 13.1}, "ωB97M-V against r²SCAN+rVV10": {"on_each_member's_sign": {"agree": 3, "disagree": 0}, "on_each_pair's_order": {"agree": 3, "disagree": 0}, "mean_difference": 0.18, "mean_absolute_difference_as_percent_of_the_mean_size": 10.4, "mean_absolute_difference_in_changes_between_members_as_percent_of_their_mean_size": 23.3}, "RPBE against r²SCAN+rVV10": {"on_each_member's_sign": {"agree": 4, "disagree": 0}, "on_each_pair's_order": {"agree": 6, "disagree": 0}, "mean_difference": 0.42, "mean_absolute_difference_as_percent_of_the_mean_size": 23.5, "mean_absolute_difference_in_changes_between_members_as_percent_of_their_mean_size": 88.3}, "CCSD(T) on a cluster against r²SCAN+rVV10": {"on_each_member's_sign": {"agree": 2, "disagree": 0}, "on_each_pair's_order": {"agree": 1, "disagree": 0}, "mean_difference": 0.27, "mean_absolute_difference_as_percent_of_the_mean_size": 16.8, "mean_absolute_difference_in_changes_between_members_as_percent_of_their_mean_size": 0.0}}}, {"quantity": "the largest rise on the whole way from the reactants to the products, any desorption included, in eV", "methods_and_checks": [{"for": ["F", "Cl", "I"], "about": "Plane-wave PAW DFT on slabs in the DFT code, with no zero-point terms. A learned potential proposed the structures, r²SCAN+rVV10 converged them, and any other method is a single point on those. Where 17 saddles from the same search were set against experiments, mostly for small molecules on silicon and metals, r²SCAN+rVV10's energy from the gas was off by 0.38 eV on average (70% of their mean size), and too low in 16. Against seven measured activation energies of eliminations from silanes, halodisilanes and germanes in the gas, r²SCAN+rVV10 with zero-point terms was off by 0.18 eV on average (8%), and missed our mark on the changes between like reactions (0.28 eV off, or about 100% of their mean size). On those molecules ωB97M-V (7%) and CCSD(T) (5%) met our marks. The highest step of one atom's removal didn't predict the measured activation energies of eight whole etches of Si and SiO₂, and missed our mark. Three of those, all by halogens or their atoms, had a stage for which no path to a stable product was found, and the other five were off by 0.8 eV on average (about 80%). RPBE has no dispersion term, so can put a state that dispersion binds, as it does a large adsorbed molecule, far too high. The methods' agreement is therefore also counted without it. A value “on a cluster” is a hybrid's on the slab, corrected to the named method on a cluster that is cut from it, and so isn't independent of that hybrid's."}, {"for": ["Br"], "about": "Plane-wave PAW DFT on slabs in the DFT code, with no zero-point terms. A learned potential proposed the structures, r²SCAN+rVV10 converged them, and any other method is a single point on those. Where 17 saddles from the same search were set against experiments, mostly for small molecules on silicon and metals, r²SCAN+rVV10's energy from the gas was off by 0.38 eV on average (70% of their mean size), and too low in 16. Against seven measured activation energies of eliminations from silanes, halodisilanes and germanes in the gas, r²SCAN+rVV10 with zero-point terms was off by 0.18 eV on average (8%), and missed our mark on the changes between like reactions (0.28 eV off, or about 100% of their mean size). On those molecules ωB97M-V (7%) and CCSD(T) (5%) met our marks. The highest step of one atom's removal didn't predict the measured activation energies of eight whole etches of Si and SiO₂, and missed our mark. Three of those, all by halogens or their atoms, had a stage for which no path to a stable product was found, and the other five were off by 0.8 eV on average (about 80%). RPBE has no dispersion term, so can put a state that dispersion binds, as it does a large adsorbed molecule, far too high. The methods' agreement is therefore also counted without it."}], "members": [{"member": "F", "r²SCAN+rVV10": 1.55, "CCSD(T) on a cluster": 1.82, "HSE06-D3(BJ)": 1.59, "rev-vdW-DF2": 1.45, "RPBE": 1.5, "ωB97M-V": 1.67}, {"member": "Cl", "note": "Its own record lists a doubt.", "r²SCAN+rVV10": 1.67, "CCSD(T) on a cluster": 1.94, "HSE06-D3(BJ)": 1.83, "rev-vdW-DF2": 1.58, "RPBE": 2.32, "ωB97M-V": 1.89}, {"member": "Br", "r²SCAN+rVV10": 1.98, "HSE06-D3(BJ)": 2.04, "rev-vdW-DF2": 1.88, "RPBE": 2.74, "ωB97M-V": 2.18}, {"member": "I", "note": "Its own record lists a doubt. Its layer is crowded, and the value includes that strain or its relief.", "r²SCAN+rVV10": 2.36, "HSE06-D3(BJ)": 2.31, "rev-vdW-DF2": 2.15, "RPBE": 2.83, "ωB97M-V on a cluster": 2.64}], "agreement": {"margin": 0.03, "all methods but CCSD(T) on a cluster and RPBE and ωB97M-V on a cluster": {"on_each_member's_sign": {"agree": 4, "disagree": 0}, "on_each_pair's_order": {"agree": 6, "disagree": 0}}, "all methods": {"on_each_member's_sign": {"agree": 4, "disagree": 0}, "on_each_pair's_order": {"agree": 6, "disagree": 0}}, "HSE06-D3(BJ) against r²SCAN+rVV10": {"on_each_member's_sign": {"agree": 4, "disagree": 0}, "on_each_pair's_order": {"agree": 6, "disagree": 0}, "mean_difference": 0.0525, "mean_absolute_difference_as_percent_of_the_mean_size": 4.1, "mean_absolute_difference_in_changes_between_members_as_percent_of_their_mean_size": 23.7}, "rev-vdW-DF2 against r²SCAN+rVV10": {"on_each_member's_sign": {"agree": 4, "disagree": 0}, "on_each_pair's_order": {"agree": 6, "disagree": 0}, "mean_difference": -0.125, "mean_absolute_difference_as_percent_of_the_mean_size": 6.6, "mean_absolute_difference_in_changes_between_members_as_percent_of_their_mean_size": 13.1}, "ωB97M-V against r²SCAN+rVV10": {"on_each_member's_sign": {"agree": 3, "disagree": 0}, "on_each_pair's_order": {"agree": 3, "disagree": 0}, "mean_difference": 0.18, "mean_absolute_difference_as_percent_of_the_mean_size": 10.4, "mean_absolute_difference_in_changes_between_members_as_percent_of_their_mean_size": 23.3}, "RPBE against r²SCAN+rVV10": {"on_each_member's_sign": {"agree": 4, "disagree": 0}, "on_each_pair's_order": {"agree": 6, "disagree": 0}, "mean_difference": 0.458, "mean_absolute_difference_as_percent_of_the_mean_size": 25.5, "mean_absolute_difference_in_changes_between_members_as_percent_of_their_mean_size": 95.3}, "CCSD(T) on a cluster against r²SCAN+rVV10": {"on_each_member's_sign": {"agree": 2, "disagree": 0}, "on_each_pair's_order": {"agree": 1, "disagree": 0}, "mean_difference": 0.27, "mean_absolute_difference_as_percent_of_the_mean_size": 16.8, "mean_absolute_difference_in_changes_between_members_as_percent_of_their_mean_size": 0.0}}}, {"quantity": "the saddle's energy from the gas, in eV", "methods_and_checks": [{"for": ["F", "Cl", "I"], "about": "Plane-wave PAW DFT on slabs in the DFT code, with no zero-point terms. A learned potential proposed the structures, r²SCAN+rVV10 converged them, and any other method is a single point on those. Where 17 saddles from the same search were set against experiments, mostly for small molecules on silicon and metals, r²SCAN+rVV10's energy from the gas was off by 0.38 eV on average (70% of their mean size), and too low in 16. Against seven measured activation energies of eliminations from silanes, halodisilanes and germanes in the gas, r²SCAN+rVV10 with zero-point terms was off by 0.18 eV on average (8%), and missed our mark on the changes between like reactions (0.28 eV off, or about 100% of their mean size). On those molecules ωB97M-V (7%) and CCSD(T) (5%) met our marks. The highest step of one atom's removal didn't predict the measured activation energies of eight whole etches of Si and SiO₂, and missed our mark. Three of those, all by halogens or their atoms, had a stage for which no path to a stable product was found, and the other five were off by 0.8 eV on average (about 80%). RPBE has no dispersion term, so can put a state that dispersion binds, as it does a large adsorbed molecule, far too high. The methods' agreement is therefore also counted without it. A value “on a cluster” is a hybrid's on the slab, corrected to the named method on a cluster that is cut from it, and so isn't independent of that hybrid's."}, {"for": ["Br"], "about": "Plane-wave PAW DFT on slabs in the DFT code, with no zero-point terms. A learned potential proposed the structures, r²SCAN+rVV10 converged them, and any other method is a single point on those. Where 17 saddles from the same search were set against experiments, mostly for small molecules on silicon and metals, r²SCAN+rVV10's energy from the gas was off by 0.38 eV on average (70% of their mean size), and too low in 16. Against seven measured activation energies of eliminations from silanes, halodisilanes and germanes in the gas, r²SCAN+rVV10 with zero-point terms was off by 0.18 eV on average (8%), and missed our mark on the changes between like reactions (0.28 eV off, or about 100% of their mean size). On those molecules ωB97M-V (7%) and CCSD(T) (5%) met our marks. The highest step of one atom's removal didn't predict the measured activation energies of eight whole etches of Si and SiO₂, and missed our mark. Three of those, all by halogens or their atoms, had a stage for which no path to a stable product was found, and the other five were off by 0.8 eV on average (about 80%). RPBE has no dispersion term, so can put a state that dispersion binds, as it does a large adsorbed molecule, far too high. The methods' agreement is therefore also counted without it."}], "members": [{"member": "F", "r²SCAN+rVV10": 1.13, "CCSD(T) on a cluster": 1.43, "HSE06-D3(BJ)": 1.27, "rev-vdW-DF2": 1.11, "RPBE": 1.5, "ωB97M-V": 1.26}, {"member": "Cl", "note": "Its own record lists a doubt.", "r²SCAN+rVV10": 1.51, "CCSD(T) on a cluster": 1.79, "HSE06-D3(BJ)": 1.66, "rev-vdW-DF2": 1.44, "RPBE": 2.32, "ωB97M-V": 1.74}, {"member": "Br", "r²SCAN+rVV10": 1.78, "HSE06-D3(BJ)": 1.81, "rev-vdW-DF2": 1.71, "RPBE": 2.74, "ωB97M-V": 1.98}, {"member": "I", "note": "Its own record lists a doubt. Its layer is crowded, and the value includes that strain or its relief.", "r²SCAN+rVV10": 2.13, "HSE06-D3(BJ)": 2.01, "rev-vdW-DF2": 1.94, "RPBE": 2.83, "ωB97M-V on a cluster": 2.4}], "agreement": {"margin": 0.03, "all methods but CCSD(T) on a cluster and RPBE and ωB97M-V on a cluster": {"on_each_member's_sign": {"agree": 4, "disagree": 0}, "on_each_pair's_order": {"agree": 6, "disagree": 0}}, "all methods": {"on_each_member's_sign": {"agree": 4, "disagree": 0}, "on_each_pair's_order": {"agree": 6, "disagree": 0}}, "HSE06-D3(BJ) against r²SCAN+rVV10": {"on_each_member's_sign": {"agree": 4, "disagree": 0}, "on_each_pair's_order": {"agree": 6, "disagree": 0}, "mean_difference": 0.05, "mean_absolute_difference_as_percent_of_the_mean_size": 6.7, "mean_absolute_difference_in_changes_between_members_as_percent_of_their_mean_size": 28.1}, "rev-vdW-DF2 against r²SCAN+rVV10": {"on_each_member's_sign": {"agree": 4, "disagree": 0}, "on_each_pair's_order": {"agree": 6, "disagree": 0}, "mean_difference": -0.0875, "mean_absolute_difference_as_percent_of_the_mean_size": 5.3, "mean_absolute_difference_in_changes_between_members_as_percent_of_their_mean_size": 15.6}, "ωB97M-V against r²SCAN+rVV10": {"on_each_member's_sign": {"agree": 3, "disagree": 0}, "on_each_pair's_order": {"agree": 3, "disagree": 0}, "mean_difference": 0.187, "mean_absolute_difference_as_percent_of_the_mean_size": 12.7, "mean_absolute_difference_in_changes_between_members_as_percent_of_their_mean_size": 15.4}, "RPBE against r²SCAN+rVV10": {"on_each_member's_sign": {"agree": 4, "disagree": 0}, "on_each_pair's_order": {"agree": 6, "disagree": 0}, "mean_difference": 0.71, "mean_absolute_difference_as_percent_of_the_mean_size": 43.4, "mean_absolute_difference_in_changes_between_members_as_percent_of_their_mean_size": 57.5}, "CCSD(T) on a cluster against r²SCAN+rVV10": {"on_each_member's_sign": {"agree": 2, "disagree": 0}, "on_each_pair's_order": {"agree": 1, "disagree": 0}, "mean_difference": 0.29, "mean_absolute_difference_as_percent_of_the_mean_size": 22.0, "mean_absolute_difference_in_changes_between_members_as_percent_of_their_mean_size": 5.3}}}, {"quantity": "the adsorption energy, in eV", "methods_and_checks": [{"for": ["F", "Cl", "I"], "about": "Plane-wave PAW DFT on slabs in the DFT code, with no zero-point terms. A learned potential proposed the structures, r²SCAN+rVV10 converged them, and any other method is a single point on those. Where 17 saddles from the same search were set against experiments, mostly for small molecules on silicon and metals, r²SCAN+rVV10's energy from the gas was off by 0.38 eV on average (70% of their mean size), and too low in 16. Against seven measured activation energies of eliminations from silanes, halodisilanes and germanes in the gas, r²SCAN+rVV10 with zero-point terms was off by 0.18 eV on average (8%), and missed our mark on the changes between like reactions (0.28 eV off, or about 100% of their mean size). On those molecules ωB97M-V (7%) and CCSD(T) (5%) met our marks. The highest step of one atom's removal didn't predict the measured activation energies of eight whole etches of Si and SiO₂, and missed our mark. Three of those, all by halogens or their atoms, had a stage for which no path to a stable product was found, and the other five were off by 0.8 eV on average (about 80%). RPBE has no dispersion term, so can put a state that dispersion binds, as it does a large adsorbed molecule, far too high. The methods' agreement is therefore also counted without it. A value “on a cluster” is a hybrid's on the slab, corrected to the named method on a cluster that is cut from it, and so isn't independent of that hybrid's."}, {"for": ["Br"], "about": "Plane-wave PAW DFT on slabs in the DFT code, with no zero-point terms. A learned potential proposed the structures, r²SCAN+rVV10 converged them, and any other method is a single point on those. Where 17 saddles from the same search were set against experiments, mostly for small molecules on silicon and metals, r²SCAN+rVV10's energy from the gas was off by 0.38 eV on average (70% of their mean size), and too low in 16. Against seven measured activation energies of eliminations from silanes, halodisilanes and germanes in the gas, r²SCAN+rVV10 with zero-point terms was off by 0.18 eV on average (8%), and missed our mark on the changes between like reactions (0.28 eV off, or about 100% of their mean size). On those molecules ωB97M-V (7%) and CCSD(T) (5%) met our marks. The highest step of one atom's removal didn't predict the measured activation energies of eight whole etches of Si and SiO₂, and missed our mark. Three of those, all by halogens or their atoms, had a stage for which no path to a stable product was found, and the other five were off by 0.8 eV on average (about 80%). RPBE has no dispersion term, so can put a state that dispersion binds, as it does a large adsorbed molecule, far too high. The methods' agreement is therefore also counted without it."}], "members": [{"member": "F", "r²SCAN+rVV10": -0.42, "CCSD(T) on a cluster": -0.38, "HSE06-D3(BJ)": -0.32, "rev-vdW-DF2": -0.34, "RPBE": 0.0, "ωB97M-V": -0.41}, {"member": "Cl", "note": "Its own record lists a doubt.", "r²SCAN+rVV10": -0.15, "CCSD(T) on a cluster": -0.15, "HSE06-D3(BJ)": -0.17, "rev-vdW-DF2": -0.14, "RPBE": 0.04, "ωB97M-V": -0.15}, {"member": "Br", "r²SCAN+rVV10": -0.2, "HSE06-D3(BJ)": -0.23, "rev-vdW-DF2": -0.17, "RPBE": 0.06, "ωB97M-V": -0.21}, {"member": "I", "note": "Its own record lists a doubt. Its layer is crowded, and the value includes that strain or its relief.", "r²SCAN+rVV10": -0.23, "HSE06-D3(BJ)": -0.3, "rev-vdW-DF2": -0.21, "RPBE": 0.04, "ωB97M-V on a cluster": -0.24}], "agreement": {"margin": 0.03, "all methods but CCSD(T) on a cluster and RPBE and ωB97M-V on a cluster": {"on_each_member's_sign": {"agree": 4, "disagree": 0}, "on_each_pair's_order": {"agree": 3, "disagree": 0, "too_close_to_tell": 3}}, "all methods": {"on_each_member's_sign": {"agree": 0, "disagree": 3, "too_close_to_tell": 1}, "on_each_pair's_order": {"agree": 2, "disagree": 0, "too_close_to_tell": 4}}, "HSE06-D3(BJ) against r²SCAN+rVV10": {"on_each_member's_sign": {"agree": 4, "disagree": 0}, "on_each_pair's_order": {"agree": 4, "disagree": 0, "too_close_to_tell": 2}, "mean_difference": -0.005, "mean_absolute_difference_as_percent_of_the_mean_size": 22.0, "mean_absolute_difference_in_changes_between_members_as_percent_of_their_mean_size": 61.9}, "rev-vdW-DF2 against r²SCAN+rVV10": {"on_each_member's_sign": {"agree": 4, "disagree": 0}, "on_each_pair's_order": {"agree": 4, "disagree": 0, "too_close_to_tell": 2}, "mean_difference": 0.035, "mean_absolute_difference_as_percent_of_the_mean_size": 14.0, "mean_absolute_difference_in_changes_between_members_as_percent_of_their_mean_size": 26.2}, "ωB97M-V against r²SCAN+rVV10": {"on_each_member's_sign": {"agree": 3, "disagree": 0}, "on_each_pair's_order": {"agree": 3, "disagree": 0}, "mean_difference": 0.0, "mean_absolute_difference_as_percent_of_the_mean_size": 2.6, "mean_absolute_difference_in_changes_between_members_as_percent_of_their_mean_size": 7.4}, "RPBE against r²SCAN+rVV10": {"on_each_member's_sign": {"agree": 0, "disagree": 3, "too_close_to_tell": 1}, "on_each_pair's_order": {"agree": 3, "disagree": 0, "too_close_to_tell": 3}, "mean_difference": 0.285, "mean_absolute_difference_as_percent_of_the_mean_size": 114.0, "mean_absolute_difference_in_changes_between_members_as_percent_of_their_mean_size": 83.3}, "CCSD(T) on a cluster against r²SCAN+rVV10": {"on_each_member's_sign": {"agree": 2, "disagree": 0}, "on_each_pair's_order": {"agree": 1, "disagree": 0}, "mean_difference": 0.02, "mean_absolute_difference_as_percent_of_the_mean_size": 7.0, "mean_absolute_difference_in_changes_between_members_as_percent_of_their_mean_size": 14.8}}}, {"quantity": "the reaction energy, in eV", "methods_and_checks": [{"for": ["F", "Cl", "I"], "about": "Plane-wave PAW DFT on slabs in the DFT code, with no zero-point terms. A learned potential proposed the structures, r²SCAN+rVV10 converged them, and any other method is a single point on those. Where 17 saddles from the same search were set against experiments, mostly for small molecules on silicon and metals, r²SCAN+rVV10's energy from the gas was off by 0.38 eV on average (70% of their mean size), and too low in 16. Against seven measured activation energies of eliminations from silanes, halodisilanes and germanes in the gas, r²SCAN+rVV10 with zero-point terms was off by 0.18 eV on average (8%), and missed our mark on the changes between like reactions (0.28 eV off, or about 100% of their mean size). On those molecules ωB97M-V (7%) and CCSD(T) (5%) met our marks. The highest step of one atom's removal didn't predict the measured activation energies of eight whole etches of Si and SiO₂, and missed our mark. Three of those, all by halogens or their atoms, had a stage for which no path to a stable product was found, and the other five were off by 0.8 eV on average (about 80%). RPBE has no dispersion term, so can put a state that dispersion binds, as it does a large adsorbed molecule, far too high. The methods' agreement is therefore also counted without it. A value “on a cluster” is a hybrid's on the slab, corrected to the named method on a cluster that is cut from it, and so isn't independent of that hybrid's."}, {"for": ["Br"], "about": "Plane-wave PAW DFT on slabs in the DFT code, with no zero-point terms. A learned potential proposed the structures, r²SCAN+rVV10 converged them, and any other method is a single point on those. Where 17 saddles from the same search were set against experiments, mostly for small molecules on silicon and metals, r²SCAN+rVV10's energy from the gas was off by 0.38 eV on average (70% of their mean size), and too low in 16. Against seven measured activation energies of eliminations from silanes, halodisilanes and germanes in the gas, r²SCAN+rVV10 with zero-point terms was off by 0.18 eV on average (8%), and missed our mark on the changes between like reactions (0.28 eV off, or about 100% of their mean size). On those molecules ωB97M-V (7%) and CCSD(T) (5%) met our marks. The highest step of one atom's removal didn't predict the measured activation energies of eight whole etches of Si and SiO₂, and missed our mark. Three of those, all by halogens or their atoms, had a stage for which no path to a stable product was found, and the other five were off by 0.8 eV on average (about 80%). RPBE has no dispersion term, so can put a state that dispersion binds, as it does a large adsorbed molecule, far too high. The methods' agreement is therefore also counted without it."}], "members": [{"member": "F", "r²SCAN+rVV10": -1.69, "CCSD(T) on a cluster": -1.66, "HSE06-D3(BJ)": -1.41, "rev-vdW-DF2": -1.47, "RPBE": -0.91, "ωB97M-V": -1.73}, {"member": "Cl", "note": "Its own record lists a doubt. It's to the lowest product found. The path's own is -0.10 eV in r²SCAN+rVV10. ", "r²SCAN+rVV10": -0.37, "CCSD(T) on a cluster": -0.43, "HSE06-D3(BJ)": -0.35, "rev-vdW-DF2": -0.28, "RPBE": 0.66, "ωB97M-V": -0.53}, {"member": "Br", "note": "It's to the lowest product found. The path's own is +0.49 eV in r²SCAN+rVV10. ", "r²SCAN+rVV10": 0.27, "HSE06-D3(BJ)": 0.17, "rev-vdW-DF2": 0.32, "RPBE": 1.4, "ωB97M-V": 0.08}, {"member": "I", "note": "Its own record lists a doubt. Its layer is crowded, and the value includes that strain or its relief.", "r²SCAN+rVV10": 1.52, "HSE06-D3(BJ)": 1.17, "rev-vdW-DF2": 1.39, "RPBE": 2.53, "ωB97M-V on a cluster": 1.3}], "agreement": {"margin": 0.03, "all methods but CCSD(T) on a cluster and RPBE and ωB97M-V on a cluster": {"on_each_member's_sign": {"agree": 4, "disagree": 0}, "on_each_pair's_order": {"agree": 6, "disagree": 0}}, "all methods": {"on_each_member's_sign": {"agree": 3, "disagree": 1}, "on_each_pair's_order": {"agree": 6, "disagree": 0}}, "HSE06-D3(BJ) against r²SCAN+rVV10": {"on_each_member's_sign": {"agree": 4, "disagree": 0}, "on_each_pair's_order": {"agree": 6, "disagree": 0}, "mean_difference": -0.0375, "mean_absolute_difference_as_percent_of_the_mean_size": 19.5, "mean_absolute_difference_in_changes_between_members_as_percent_of_their_mean_size": 19.6}, "rev-vdW-DF2 against r²SCAN+rVV10": {"on_each_member's_sign": {"agree": 4, "disagree": 0}, "on_each_pair's_order": {"agree": 6, "disagree": 0}, "mean_difference": 0.0575, "mean_absolute_difference_as_percent_of_the_mean_size": 12.7, "mean_absolute_difference_in_changes_between_members_as_percent_of_their_mean_size": 10.6}, "ωB97M-V against r²SCAN+rVV10": {"on_each_member's_sign": {"agree": 3, "disagree": 0}, "on_each_pair's_order": {"agree": 3, "disagree": 0}, "mean_difference": -0.13, "mean_absolute_difference_as_percent_of_the_mean_size": 16.7, "mean_absolute_difference_in_changes_between_members_as_percent_of_their_mean_size": 7.7}, "RPBE against r²SCAN+rVV10": {"on_each_member's_sign": {"agree": 3, "disagree": 1}, "on_each_pair's_order": {"agree": 6, "disagree": 0}, "mean_difference": 0.987, "mean_absolute_difference_as_percent_of_the_mean_size": 102.6, "mean_absolute_difference_in_changes_between_members_as_percent_of_their_mean_size": 10.4}, "CCSD(T) on a cluster against r²SCAN+rVV10": {"on_each_member's_sign": {"agree": 2, "disagree": 0}, "on_each_pair's_order": {"agree": 1, "disagree": 0}, "mean_difference": -0.015, "mean_absolute_difference_as_percent_of_the_mean_size": 4.4, "mean_absolute_difference_in_changes_between_members_as_percent_of_their_mean_size": 6.8}}}]}